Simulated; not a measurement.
{"material": "amorphous B₅₁P₂₁Zr₁₈Li₁₀ oxide", "family": "silicate glasses and oxynitrides", "design": {"base": "B", "second": "Li", "second_percent": 10, "third": "P", "third_percent": 21, "fourth": "Zr", "fourth_percent": 18, "nitrogen": 0}, "nominal_atomic_percent": {"B": 18.89, "Li": 3.7, "O": 62.96, "P": 7.78, "Zr": 6.67}, "method": "One cell of this glass, which learned potentials quenched from the melt and DFT then relaxed. One cell's values scatter about the glass's. Springs kept the hot anions from pairing. So fast a quench leaves more disorder than a real glass has, and the composition may really crystallise or unmix. VASP then calculated the cells in r²SCAN+rVV10 at one k-point, without spin. A cell counts as relaxed if no force is over 0.15 eV/Å. A learned potential proposes how the ions follow a strain or a field, and directions in which it slides are pinned. That can leave one cell's modulus a fifth too high. The moduli are Voigt's averages, an upper bound. Neighbours are counted within 1.32 times the cation's usual distance to its three nearest anions, and their means are over the cations. The mean bond length averages each kind of bond's median. The formation energy is from the elements' crystals and molecules, whose runs had their own cutoff and k-meshes, with no correction. The electrons' responses are plain r²SCAN's. The spectrum is of independent electrons on a finer mesh, with the empty bands raised by HSE06's shift. Tauc's line is fitted where α is 30,000 to 200,000 per cm, and no gap is given where it ends well below the cells' lowest transitions. The index is at 633 nm, from ε∞ in a finite field, with that spectrum's dispersion.", "check_against_measurements": {"summary": "Against measurements on dense films and bulk glasses of oxides and oxynitrides, this method's mean error, and its root-mean-square error in a change, were: density 1% low and 5% (45 cases); Young's modulus 18% low and 21% (29 cases); index 1% high and 3% (34 cases); dielectric constant κ 3% low and 37% (76 cases); Tauc gap 13% low and 23% (31 cases, and 1 with no value). Over amorphous materials of all sorts, they were 1% high and 2% for 50 bond lengths, and 1% high and 13% for 53 coordination numbers. No formation energy or thermal conductivity was compared.", "properties": {"density": {"bar": "met", "least_change_taken_as_resolved": "12%"}, "Young's modulus": {"bar": "missed, with an error in a change of 21% (23% among films), against a bar of 11% and 64% for predicting no change", "least_change_taken_as_resolved": "26%"}, "refractive index": {"bar": "missed, with an error in a change of 4.1% among films, against a bar of 3.5% and 19% for predicting no change", "least_change_taken_as_resolved": "7%"}, "dielectric constant κ": {"bar": "missed, with an error in a change of 37% (45% among films), against a bar of 15% and 90% for predicting no change", "least_change_taken_as_resolved": "57%"}, "Tauc gap": {"bar": "missed, with an error in a change of 23%, against a bar of 9% and 39% for predicting no change", "least_change_taken_as_resolved": "26%"}, "mean bond length": {"bar": "missed, with an error in a change of 2.7% among films, against a bar of 2% and 22% for predicting no change", "least_change_taken_as_resolved": "4%"}, "mean coordination number": {"bar": "missed, with an error in a change of 13% (15% among films), against a bar of 10% and 69% for predicting no change", "least_change_taken_as_resolved": "17%"}}}, "atoms_in_the_cell": {"B": 19, "Li": 3, "O": 64, "P": 8, "Zr": 7}, "density_g_per_cm3": 2.753, "youngs_modulus_gpa": 61.946, "mean_coordination": 4.0, "mean_bond_length_angstrom": 1.684, "formation_energy_ev_per_atom": -2.731, "static_dielectric_constant": 6.164, "refractive_index": 1.624, "tauc_gap_ev": 6.089, "bulk_modulus_gpa": 41.712, "shear_modulus_gpa": 24.729, "electronic_dielectric_constant": 2.591, "hse06_gap_between_levels_at_gamma_ev": 6.019, "failures": [], "structure_from_the_learned_potential": {"cubic_cell_side_angstrom": 10.85, "positions_angstrom": {"B": [[6.482, 4.639, 2.943], [10.78, 5.799, 8.674], [5.373, 3.368, 6.381], [10.105, 1.491, 7.471], [7.741, 6.731, 10.82], [1.517, 2.955, 1.318], [10.533, 8.648, 4.618], [8.955, 0.328, 9.297], [2.165, 9.743, 8.487], [5.258, 1.941, 4.334], [8.216, 10.099, 2.587], [6.47, 6.972, 7.369], [8.698, 8.668, 9.584], [0.304, 2.466, 3.473], [3.181, 3.643, 7.728], [6.146, 9.154, 6.066], [6.78, 0.032, 4.372], [0.213, 8.157, 8.705], [3.661, 8.3, 10.123]], "Li": [[2.879, 2.562, 5.119], [2.985, 0.483, 3.237], [2.684, 3.969, 10.1]], "O": [[0.379, 2.909, 2.164], [0.682, 5.501, 5.227], [0.846, 9.328, 8.699], [1.078, 2.942, 4.425], [3.391, 0.594, 5.306], [4.572, 3.627, 7.438], [4.816, 2.992, 5.142], [8.779, 1.434, 10.114], [3.885, 9.274, 0.207], [9.53, 0.392, 8.079], [0.855, 6.921, 8.532], [9.457, 4.979, 3.011], [8.834, 3.472, 0.61], [1.998, 7.155, 3.869], [4.284, 0.69, 7.724], [6.673, 5.922, 10.776], [2.41, 8.108, 1.726], [2.563, 6.905, 6.221], [3.148, 8.672, 8.898], [4.305, 4.081, 0.111], [0.28, 1.473, 6.616], [10.38, 10.03, 4.666], [2.79, 4.827, 8.484], [0.699, 6.3, 1.834], [6.622, 5.961, 2.65], [6.707, 2.171, 0.505], [2.864, 2.501, 8.781], [9.22, 3.921, 5.398], [7.458, 6.111, 7.665], [2.466, 9.945, 7.058], [10.321, 5.157, 7.579], [1.146, 10.845, 2.881], [3.123, 5.701, 2.15], [7.716, 7.874, 10.08], [10.165, 1.491, 3.741], [2.393, 0.112, 9.253], [8.191, 6.134, 4.728], [7.712, 8.898, 2.294], [6.773, 8.201, 6.783], [7.51, 3.463, 9.336], [3.874, 6.967, 10.238], [5.154, 6.683, 7.583], [1.227, 3.844, 0.325], [8.541, 9.999, 9.816], [7.515, 0.217, 3.242], [0.487, 8.061, 5.595], [3.994, 9.931, 2.641], [4.75, 1.735, 3.104], [6.713, 3.521, 6.516], [10.01, 7.928, 3.643], [10.406, 5.457, 9.918], [9.64, 2.767, 7.729], [8.784, 6.499, 0.895], [6.121, 1.058, 4.948], [2.303, 3.47, 6.648], [9.568, 10.376, 2.295], [4.445, 1.192, 10.223], [7.328, 3.938, 3.782], [6.839, 9.665, 5.016], [9.719, 8.069, 8.914], [4.898, 7.696, 1.854], [5.471, 4.062, 2.278], [4.825, 9.557, 6.359], [2.636, 2.256, 1.491]], "P": [[2.041, 6.706, 2.355], [1.381, 6.8, 5.286], [10.6, 0.042, 3.356], [3.506, 1.149, 9.06], [7.904, 2.648, 10.569], [3.897, 8.802, 1.718], [8.607, 4.739, 4.279], [3.712, 10.644, 6.508]], "Zr": [[10.334, 4.791, 0.925], [4.69, 2.428, 1.148], [5.016, 5.732, 0.991], [0.362, 3.53, 6.322], [3.301, 6.64, 8.107], [8.382, 7.113, 2.815], [8.169, 4.261, 7.585]]}}, "structure_relaxed_by_dft": {"cubic_cell_side_angstrom": 10.882, "positions_angstrom": {"B": [[6.497, 4.658, 2.942], [10.817, 5.812, 8.716], [5.376, 3.387, 6.402], [10.139, 1.485, 7.488], [7.766, 6.744, 10.854], [1.521, 2.981, 1.304], [10.582, 8.671, 4.627], [8.978, 0.326, 9.334], [2.178, 9.772, 8.511], [5.274, 1.964, 4.342], [8.251, 10.121, 2.592], [6.481, 6.992, 7.388], [8.73, 8.694, 9.618], [0.314, 2.472, 3.471], [3.175, 3.653, 7.757], [6.161, 9.191, 6.083], [6.808, 0.048, 4.379], [0.221, 8.183, 8.735], [3.663, 8.33, 10.166]], "Li": [[2.877, 2.58, 5.142], [3.001, 0.471, 3.275], [2.693, 3.972, 10.129]], "O": [[0.39, 2.921, 2.165], [0.659, 5.522, 5.241], [0.859, 9.352, 8.715], [1.071, 2.96, 4.433], [3.414, 0.602, 5.335], [4.567, 3.624, 7.458], [4.829, 3.01, 5.156], [8.774, 1.441, 10.139], [3.872, 9.299, 0.232], [9.587, 0.392, 8.129], [0.861, 6.939, 8.57], [9.482, 4.986, 3.019], [8.872, 3.47, 0.611], [2.015, 7.131, 3.883], [4.289, 0.702, 7.752], [6.697, 5.93, 10.814], [2.421, 8.113, 1.749], [2.559, 6.883, 6.246], [3.158, 8.697, 8.935], [4.324, 4.102, 0.103], [0.297, 1.476, 6.641], [10.442, 10.061, 4.666], [2.803, 4.843, 8.519], [0.701, 6.319, 1.852], [6.64, 5.985, 2.657], [6.721, 2.208, 0.489], [2.863, 2.504, 8.806], [9.244, 3.933, 5.394], [7.475, 6.133, 7.7], [2.492, 9.973, 7.082], [10.373, 5.152, 7.621], [1.153, 10.882, 2.872], [3.127, 5.707, 2.139], [7.754, 7.884, 10.112], [10.212, 1.484, 3.74], [2.412, 0.11, 9.279], [8.214, 6.137, 4.739], [7.745, 8.919, 2.282], [6.776, 8.216, 6.786], [7.56, 3.496, 9.372], [3.886, 6.993, 10.28], [5.161, 6.693, 7.601], [1.217, 3.873, 0.311], [8.561, 10.027, 9.851], [7.546, 0.21, 3.245], [0.517, 8.08, 5.596], [3.993, 9.935, 2.67], [4.76, 1.747, 3.112], [6.719, 3.554, 6.545], [10.028, 7.948, 3.668], [10.421, 5.487, 9.96], [9.63, 2.758, 7.704], [8.806, 6.514, 0.911], [6.158, 1.091, 4.944], [2.282, 3.496, 6.682], [9.609, 10.398, 2.313], [4.451, 1.213, 10.246], [7.353, 3.955, 3.778], [6.855, 9.719, 5.037], [9.759, 8.095, 8.955], [4.909, 7.718, 1.853], [5.484, 4.08, 2.277], [4.85, 9.613, 6.393], [2.648, 2.287, 1.471]], "P": [[2.049, 6.71, 2.364], [1.387, 6.803, 5.299], [10.646, 0.039, 3.359], [3.51, 1.159, 9.088], [7.933, 2.664, 10.6], [3.899, 8.819, 1.736], [8.63, 4.747, 4.28], [3.73, 10.683, 6.535]], "Zr": [[10.359, 4.81, 0.938], [4.707, 2.449, 1.149], [5.026, 5.761, 0.981], [0.347, 3.539, 6.329], [3.311, 6.655, 8.138], [8.402, 7.135, 2.83], [8.193, 4.281, 7.606]]}}, "run_times": ["melt and quench on the learned potential PET-MAD-S 1.6 (with VASP's single points, to correct its pressure), 6 runs (97 to 101 atoms): 6,426 to 9,537 s each on 4 vCPUs (AMD EPYC).", "r²SCAN+rVV10 relaxation in VASP, 6 runs (97 to 101 atoms): 265 to 889 s each on 16 vCPUs (AMD EPYC, Intel Xeon).", "r²SCAN response to a field in VASP, 4 runs (97 to 101 atoms): 746 to 2,139 s each on 16 vCPUs (AMD EPYC, Intel Xeon).", "r²SCAN+rVV10 force constants in VASP, 4 runs (97 to 101 atoms): 485 to 593 s each on 16 vCPUs (AMD EPYC).", "r²SCAN+rVV10 elastic constants in VASP, 6 runs (97 to 101 atoms): 627 to 1,314 s each on 16 vCPUs (AMD EPYC).", "HSE06 levels in VASP, 4 runs (97 to 101 atoms): 131 to 209 s each on 16 vCPUs (AMD EPYC, Intel Xeon).", "r²SCAN optical spectrum in VASP, 4 runs (97 to 101 atoms): 459 to 888 s each on 16 vCPUs (AMD EPYC, Intel Xeon).", "r²SCAN response to a field in VASP (again, by damped steps, as the Born charges had missed their sum rule) (97 atoms): 983 s on 16 vCPUs (Intel Xeon)."]}